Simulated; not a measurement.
{"formula": "Sr2FeSbO6", "space_group": "Fm-3m", "property": "magnetic ground state among collinear orders", "method": {"name": "r²SCAN+U (U = 2.5 eV on Fe)", "program": "dft", "known_error": "On oxides and halides with a U in our tests, it told rightly whether a magnet has a net moment or is an antiferromagnet in 158 of 184, missed measured ordered moments by 0.3 μB on average, and gave an order to 10 of 11 that really have none. Its competing phases and elements may have used any of our builds. Put on one zero, their energies agreed within 0.13 meV per atom in nine of ten, but about one magnetic run in fifty ended in another state."}, "notes": ["The moments are spins alone, and a site's is that within a sphere whose radius is about 0.4 of its atom's shortest bond.", "The values with spin–orbit coupling rest on a further run, with no atom moved and the spins started along c. All the others leave it out.", "In our tests on oxides, the gap in r²SCAN with a U missed measured ones by 0.5 eV on average, and was about as often too wide as too narrow."], "caution": "Some of these results are doubtful; see the notes after them.", "values": {"magnetic_order": "antiferromagnetic", "kind_of_order_is_decided_in_this_method": true, "net_moment_μB_per_formula_unit": 0.0, "site_moments_μB": {"Fe": [4.0, -4.0], "O": [0.07, -0.07]}, "with_spin_orbit": {"sizes_of_spin_moments_μB": {"Fe": 4.0}}, "without_it_on_the_same_k_points": {"sizes_of_spin_moments_μB": {"Fe": 4.0}}, "list_of_orders": [{"order": "the ground state's order (spins opposed in 2/3 of the Fe–Fe pairs at 5.61 Å)", "energy_meV_per_magnetic_atom": -53}, {"order": "spins opposed in half of the Fe–Fe pairs at 5.61 Å", "energy_meV_per_magnetic_atom": -38}, {"order": "parallel spins", "energy_meV_per_magnetic_atom": 0}, {"order": "no moments", "energy_meV_per_magnetic_atom": 3029}]}, "structure": {"cell": {"a": 7.939}, "sites": [["Sr", "8c", 0.25, 0.25, 0.25], ["Fe", "4a", 0, 0, 0], ["Sb", "4b", 0.5, 0.5, 0.5], ["O", "24e", 0.2519, 0, 0]], "relaxed_in": "r²SCAN+U (U = 2.5 eV on Fe)", "starting_structure": "a calculated one from the Open Quantum Materials Database"}, "ground_state": {"method": "r²SCAN+U", "program": "dft", "energy_above_hull_meV_per_atom": 8}, "notes_on_the_results": {"notes": ["By their coarse meshes of k-points, the list's energies can be several meV off.", "The crystal lies 8 meV per atom above another structure of this formula, one from Alexandria in space group P2_1/c.", "Spins are opposed in 2/3 of the Fe–Fe pairs at 5.61 Å and in none at 7.94 Å. The spins form alternating (100) layers, 4.0 Å apart.", "This is the lowest state found from four collinear starts. The list's distances and energies, per Fe, are from rougher runs with fewer k-points, on the structure relaxed from parallel spins. With the two compared states relaxed and with the full k-points, this state lies 53 meV per Fe below parallel spins. In the list, the state at +3029 is a metal."]}}